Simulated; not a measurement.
{"step": "Zr(CH3)Br3* → ZrBr3* + CH3*", "face": "D0₂₃-ZrAl₃(110)", "about": "Part of a network of reactions for the thermal atomic layer deposition of ZrAl3 on itself. The slab was cut from the crystal at rev-vdW-DF2's lattice (a = 4.007, c = 17.296 Å), and is 8.6 Å thick, with its lowest 57% of atoms held and Al outermost. In rev-vdW-DF2 it had the lowest surface energy of 26 endings of 5 low-index faces that aren't polar, each in its smallest cell, at chemical potentials midway between those of the film's equilibria with its two neighbouring solids. In rev-vdW-DF2's tests of this slab with Cl, CO and an adatom, a finer k-mesh than the energies' moved an energy of adsorption by up to 0.03 eV (1.9%), a wider cell (where the site was the same) by 0.01 eV (0.7%), and more held layers by 0.05 eV (3.6%), where the percentages are of those energies' mean size. The film is taken to be this form of the crystal, though it may grow in another, or be amorphous.", "method": "Plane-wave PAW DFT in our DFT code. rev-vdW-DF2 made the structures and vibrations, from starts that learned potentials proposed, and r²SCAN+rVV10, optB88-vdW and RPBE are single points on those structures. optB88-vdW is close kin to rev-vdW-DF2, so their agreement shows little, and RPBE has no dispersion, so it binds large fragments too weakly. A star marks what is adsorbed. Each fragment is alone in its cell on a clean face, where a film that grows is crowded and rough. Energies are electronic, with no zero-point energy unless they say so. The slab is Al66Zr18, with its lowest 48 atoms held, in a cell of 1.47 nm² by 25 Å, with a dipole correction. Its k-mesh is 2×2 shifted for structures and 3×3 shifted for energies, which are extrapolated from a Gaussian smearing of 0.2 eV. Each energy had a search for lower electronic states. rev-vdW-DF2's also tested for a magnet, and the other methods have spin only where it found one. Wavenumbers are with the slab held still, so by the reduced mass the stretch of a bond to one of its atoms is too low, by up to about half where that atom is much the lighter. Reactants and products are each at their lowest found, and apart, from runs that aren't among those timed here. Atoms count as bonded within 1.22 times the sum of their covalent radii plus 0.1 Å, and hollows of different stacking aren't told apart.", "search": "The learned potential PET-MAD began 18 scans and 40 guesses with the bonds half made, and refined the lowest, which it also tried at 24 other places. Another learned potential climbed from 32 copies of the lowest tops. DFT tried 2 of the lowest paths, and a lower one may exist. Moves between sites and conformers are taken to be faster than the step. One calculator jumped between all these structures, which is the likely cause of any warning on its trajectory's energy.", "known_errors": ["Against 15 barriers of small molecules on Ru, Rh, Ir and NiAl, derived from measurements (three are those of functionals that match molecular beams, one of them RPBE), the mean absolute error was 0.41 eV (46% of the mean size) in rev-vdW-DF2, 0.50 (55%) in r²SCAN+rVV10, 0.35 (39%) in optB88-vdW and 0.16 (18%) in RPBE. On average rev-vdW-DF2 put the 7 from the gas 0.56 eV (77%) too low, the 5 splittings on the surface 0.29 eV (31%) too low and the 3 recombinations 0.28 eV (22%) too high. In rev-vdW-DF2, 29 differences between them of over 0.2 eV (0.87 on average) were 58% off, and 86% had the right sign. So rev-vdW-DF2 missed our pass mark (0.2 eV and 25%, with differences under 50% off and 85% right in sign). RPBE met it. Trends between faces are barely tested. No measured case had a halogen, a precursor or a large ligand, or was on Mo or a silicide.", "In all 26 whole reactions that were checked against tabulated enthalpies (of metal halides, carbonyls and RuO₄), all four methods put the way from the gaseous precursor to the film too far uphill, by a mean 1.6 to 1.9 eV a molecule (47% to 57% of the mean size). Their spread doesn't show this error, and how it's shared among the steps is unknown.", "A random 162 steps were searched again on PET-MAD alone, about three times as hard and from another seed. In rev-vdW-DF2 its top was over 0.1 eV lower (about 14% of a typical barrier) in 24, and that much higher in 11. Only 10 of the lower ones were converged saddles that lead to the products, and those were at most 0.5 eV lower.", "As a test of the program alone, VASP made r²SCAN+rVV10 single points on the same structures for 1099 steps of smaller fragments without spin. Its barriers differed from our DFT code's by a mean 0.004 eV (0.6% of their mean size), and by at most 0.03."], "outcome": "The top is a saddle that was converged on DFT's forces, with a negative curvature along its mode. DFT relaxations from its two sides gave the structures before and after it. Those could stop at 0.05 eV/Å, so either may be a shelf and no true minimum.", "top_above_the_reactants_eV": {"rev-vdW-DF2": 0.64, "r²SCAN+rVV10": 0.69, "optB88-vdW": 0.64, "RPBE": 0.49, "range": "0.20 eV, 33% of their mean size (0.05 eV without RPBE)"}, "reaction_energy_eV": {"rev-vdW-DF2": 0.43, "r²SCAN+rVV10": 0.56, "optB88-vdW": 0.4, "RPBE": 0.21, "range": "0.35 eV, 88% of their mean size (0.16 eV without RPBE)", "signs": "agree"}, "rates": {"about": "By transition-state theory, at kT/h over the highest in free energy of the top and the two sides, with no tunnelling, diffusion or count of equivalent paths. Where two fragments meet, a constant is per site, and is to be multiplied by both coverages. The adsorbate's atoms vibrate harmonically on a rigid slab, with imaginary modes and those under 50 cm⁻¹ raised to that, which understates the entropy of what is loosely bound.", "°C": [200, 300, 400], "forward": {"rev-vdW-DF2_zero_point_change_to_the_top_eV": -0.04, "rev-vdW-DF2_prefactor_over_the_top_at_300_°C_per_s": "4.4e+13", "log10_rate_constant_per_s": {"rev-vdW-DF2": [7.2, 8.4, 9.2], "r²SCAN+rVV10": [6.7, 7.9, 8.8], "optB88-vdW": [7.2, 8.4, 9.2], "RPBE": [8.7, 9.7, 10.3], "range": [2.0, 1.8, 1.5], "range_without_RPBE": [0.5, 0.5, 0.4]}}, "backward": {"rev-vdW-DF2_zero_point_change_to_the_top_eV": -0.03, "rev-vdW-DF2_prefactor_over_the_top_at_300_°C_per_s": "2.2e+12", "log10_rate_constant_per_s": {"rev-vdW-DF2": [10.4, 10.8, 11.0], "r²SCAN+rVV10": [11.3, 11.5, 11.6], "optB88-vdW": [10.1, 10.5, 10.8], "RPBE": [9.6, 10.1, 10.4], "range": [1.7, 1.4, 1.2], "range_without_RPBE": [1.2, 1.0, 0.8]}}}, "in_rev-vdW-DF2": {"apart": {"Zr(CH3)Br3*": "Zr to 4 Al and 1 Zr; Br to 1 Al (×3); C to 1 Al", "ZrBr3*": "Zr to 4 Al and 1 Zr; Br to 1 Al (×3)", "CH3*": "C to 1 Al"}, "along_the_path": {"before": {"eV_against_the_top_on_the_structures_mesh": -0.61, "parting_Zr1–C5_Å": 2.47, "bonded": "Zr to 4 Al and 1 Zr; Br to 1 Al (×3); C to 1 Al"}, "top": {"eV_against_the_top_on_the_structures_mesh": 0.0, "parting_Zr1–C5_Å": 4.0, "bonded": "Zr to 4 Al and 1 Zr; Br to 1 Al (×2); C to 2 Al"}, "after": {"eV_against_the_top_on_the_structures_mesh": -0.01, "parting_Zr1–C5_Å": 4.14, "bonded": "Zr to 4 Al and 1 Zr; Br to 1 Al (×2); C to 2 Al"}}, "at_the_top": {"bonds_to_the_slab_Å": {"Zr1–Zr(s)": [3.03], "Zr1–Al(s)": [3.05, 3.15, 3.17, 3.35], "Br2–Al(s)": [2.67], "Br4–Al(s)": [2.75], "C5–Al(s)": [2.18, 2.26]}, "own_bonds_Å": {"Zr1–Br2": 2.63, "Zr1–Br3": 2.54, "Zr1–Br4": 2.59, "C5–H6": 1.11, "C5–H7": 1.1, "C5–H8": 1.11}, "bader_charge_e": -1.34, "bader_charges_e": {"Zr1": 1.41, "Br2": -0.68, "Br3": -0.59, "Br4": -0.65, "C5": -0.9, "H6": 0.03, "H7": 0.03, "H8": 0.02}, "work_function_eV": {"clean": 4.21, "with_it": 4.2}, "d_band_centre_of_the_bonded_atoms_when_clean_eV": 1.24, "largest_move_of_a_slab_atom_Å": 0.2, "wavenumbers_cm-1": "21 26 35 42 49 58 66 75 87 116 141 159 196 227 252 339 388 629 1175 1355 1365 2861 2900 3008", "structure_Å": "Zr1 0.00 0.00 1.61; Br2 2.27 -0.75 2.72; Br3 -2.09 -1.01 2.64; Br4 -0.07 2.45 2.46; C5 -0.12 -4.00 1.70; H6 0.21 -3.14 2.32; H7 0.52 -4.85 1.97; H8 -1.14 -4.16 2.13; Zr(s) 0.15 -0.33 -1.39; Al(s) 2.63 -0.85 0.07; Al(s) 0.67 -2.87 0.01; Al(s) -2.50 0.22 -0.29; Al(s) -0.46 2.35 -0.27; Al(s) -1.31 -4.83 -0.03"}}, "doubts": ["Some of these results are doubtful; see the notes after them."], "notes_on_the_results": {"doubts": ["On a rigid slab the saddle has no imaginary mode, so its lowest one is left out of the rates."]}, "run_times": ["a search for a fragment's poses with the learned potential PET-MAD (92 atoms): 798 s on 16 vCPUs (AMD EPYC).", "a search for a step's saddles with the learned potential PET-MAD (92 atoms): 1,831 s on 16 vCPUs (Intel Xeon).", "rev-vdW-DF2 search for a saddle and its ends in our DFT code, with the learned potential PET-MAD choosing the steps (92 atoms): 1,310 s on 16 vCPUs (Intel Xeon).", "rev-vdW-DF2 relaxation of a slab in our DFT code (84 atoms): 34 s on 16 vCPUs (Intel Xeon).", "rev-vdW-DF2 single point on a slab in our DFT code, with a search for lower electronic states, 3 runs (84 to 92 atoms): 63 to 354 s each on 16 vCPUs (AMD EPYC, Intel Xeon).", "r²SCAN+rVV10 single point on a slab in our DFT code, with a search for lower electronic states, 2 runs (84 to 92 atoms): 99 to 286 s each on 16 vCPUs (AMD EPYC, Intel Xeon).", "optB88-vdW single point on a slab in our DFT code, with a search for lower electronic states, 2 runs (84 to 92 atoms): 56 to 93 s each on 16 vCPUs (AMD EPYC, Intel Xeon).", "RPBE single point on a slab in our DFT code, with a search for lower electronic states, 2 runs (84 to 92 atoms): 28 to 31 s each on 16 vCPUs (AMD EPYC).", "searches for saddles and their ends with a learned potential, and not DFT (92 atoms): 32 s on one shared H100.", "rev-vdW-DF2 force constants of an adsorbate by finite differences in our DFT code, 2 runs (92 atoms): 229 to 321 s each on 16 vCPUs (AMD EPYC)."]}